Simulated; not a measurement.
{"formula": "Hf2Co2PdAl5", "space_group": "P4/mbm", "property": "plasma frequency and Fermi velocity", "method": {"name": "r²SCAN", "program": "The DFT code and BoltzTraP2 26.3.1", "known_error": "In our tests on 28 metals, its plasma frequencies missed the measured ones by 13% in the median and were mostly too high, most of all in the magnets Fe and FeSn, at 1.7 and 2.6 times the measured."}, "notes": ["BoltzTraP2 interpolated the bands from 1188 irreducible k-points. The sums over the Fermi surface are at 300 K, without spin–orbit coupling. The plasma frequency is Drude's, unscreened. All electrons are taken to have one mean free path λ, which isn't calculated. Correlations that make electrons heavier are left out.", "The remaining notes are on the crystal's structure and ground state.", "r²SCAN puts the magnetic metals Cr, Fe and Co too low in energy beside many of their compounds, so one that has been made can seem unstable, most of all where that element is among its competing phases."], "structure": {"cell": {"a": 8.788, "c": 3.914}, "sites": [["Hf", "4g", 0.1765, 0.6765, 0], ["Co", "4g", 0.385, 0.885, 0], ["Pd", "2a", 0, 0, 0], ["Al", "2c", 0, 0.5, 0.5], ["Al", "8j", 0.0673, 0.2091, 0.5]], "relaxed_in": "r²SCAN", "starting_structure": "a calculated one from the Alexandria database"}, "values": {"plasma_frequency_eV": 3.09, "rms_fermi_velocity_1e5_m_per_s": 4.01, "resistivity_times_mean_free_path_1e-16_ohm_m2": 22.0, "lowest_plasma_frequency_eV": 3.03, "highest_plasma_frequency_eV": 3.21, "resistivity_times_mean_free_path_along_best_axis_1e-16_ohm_m2": 20.1, "resistivity_times_mean_free_path_along_worst_axis_1e-16_ohm_m2": 23.1}, "ground_state": {"method": "r²SCAN", "program": "dft", "energy_above_hull_meV_per_atom": 82, "magnetic_order": "none"}, "notes_on_the_results": {"notes": ["The plasma frequency is 3.03 eV in the ab plane and 3.21 along c, with a root mean square of 3.09. On their own k-mesh, these sums have 0.34 states per eV and atom at the Fermi level.", "The resistivity times λ is 23.1 × 10⁻¹⁶ Ω m² in the ab plane and 20.1 along c, with a harmonic mean of 22.0."]}, "run_times": {"this_property": ["r²SCAN single point with band energies, 10 runs (20 atoms, 160 k-points): from 17 s (bands at 40 k-points) to 74 s (bands at 594 k-points) on 16 vCPUs (Intel Xeon), summing to 7.9 min.", "BoltzTraP2, band interpolation and Boltzmann transport, 5 runs (20 atoms): from 3 s (11 bands, 40 irreducible k-points) to 14 s (12 bands, 1,188 irreducible k-points) on 4 vCPUs (AMD EPYC), summing to 32 s.", "Together these used 2.1 vCPU-hours."]}}